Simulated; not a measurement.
{"formula": "YAgSe2", "space_group": "P-3m1", "property": "refractive index and optical absorption", "method": {"name": "r²SCAN by independent particles, moved to HSE06's gap, without excitons, local fields, phonons or spin–orbit coupling", "program": "dft", "known_error": "In our tests on 54 crystals with direct gaps over 1.2 eV, it missed the refractive index measured below the gap by 3% on average, while Abbe numbers were about a quarter too high, and absorption near the edge was often only half the measured."}, "notes": ["The onsets share the error of HSE06's gap. In our tests on 80 compounds of Cu or Ag, HSE06 missed the measured gap by 0.35 eV on average, and was usually too narrow.", "The remaining notes are on the crystal's structure and ground state.", "r²SCAN puts Cu's and Ag's filled d levels too high, so such a compound's gap is typically 0.6 to 1.1 eV too narrow, and can close."], "caution": "Some of these results are doubtful; see the notes after them.", "structure": {"cell": {"a": 4.077, "c": 6.702}, "sites": [["Ag", "1a", 0, 0, 0], ["Y", "1b", 0, 0, 0.5], ["Se", "2d", "1/3", "2/3", 0.2544]], "relaxed_in": "r²SCAN", "starting_structure": "a calculated one from the Alexandria database"}, "values": {"refractive_index_at_long_wavelengths": 2.79, "electronic_permittivity": 7.78, "refractive_index_at_589_nm": 3.17, "refractive_index_at_589_nm_by_polarisation": {"across c": 3.17, "along c": 3.16}, "birefringence_at_long_wavelengths": 0.007, "birefringence_at_589_nm": 0.005, "abbe_number": null, "onset_of_direct_absorption_at_1_per_μm_eV": 2.41, "onset_above_band_gap_eV": 0.47, "onset_of_direct_absorption_at_10_per_μm_eV": 2.59, "direct_absorption_at_589_nm_per_μm": 0, "efficiency_of_an_ideal_solar_cell_0.5_μm_thick_by_direct_absorption_percent": 10.9}, "ground_state": {"method": "r²SCAN", "program": "dft", "energy_above_hull_meV_per_atom": 25, "magnetic_order": "none"}, "notes_on_the_results": {"notes": ["Every transition is moved up by 0.55 eV, which makes the least direct gap 2.41 eV, as in HSE06. The band gap in HSE06 is 1.94 eV, and without phonons nothing is absorbed between the two.", "The transition across r²SCAN's least direct gap, at L, is allowed: its Kane energy 2|p|²/m is 1.81 eV, as a mean over polarisations (1.0 across c and 3.3 along c). Another strong transition lies only 0.15 eV higher, and isn't counted.", "The polarisations' onsets lie close together: their spread, from where one reaches 1 per μm to where all do, is 0.01 eV.", "Up to 9 eV, the mean ε₂, smoothed by 0.1 eV, has peaks of 7.4 at 3.3 eV, 11 at 4.1 eV and 10 at 6.1 eV.", "The mean index rises by 0.6076 from 656 to 486 nm, for an Abbe number of 3.6, which doesn't count, since the crystal absorbs at or near those wavelengths.", "Sunlight (AM1.5G) offers 15.9 mA/cm² above the band gap of 1.94 eV, of which a film 500 nm thick on a mirror, with no reflection at its front, absorbs 7.3 by direct transitions. With only the radiative loss of a perfect absorber with that gap, a film's efficiency would be 10.9%. With so indirect a gap a real film also absorbs with a phonon's help, as silicon does, and could be far more efficient.", "Spin–orbit coupling, which is left out, narrows the least direct gap by 0.06 eV, and may move the onsets by as much.", "The remaining notes are on the crystal's structure and ground state.", "The crystal lies 25 meV per atom above another structure of this formula, one built by analogy with a form of YAgTe₂, in space group P-42_1m.", "Another structure of this formula, one from the Materials Project in space group P2_12_12_1, lies 15 meV per atom below the crystal."]}, "run_times": {"this_property": ["HSE06 single point with band energies (4 atoms, 196 k-points, bands at 4 k-points): 15 s on 16 vCPUs (AMD EPYC).", "r²SCAN single point with independent-particle optics (4 atoms, 240 k-points, 55 bands, k·p interpolation between the k-points): 21 s on 4 vCPUs (AMD EPYC).", "r²SCAN single point with independent-particle optics (4 atoms, 240 k-points, 1 k-point for the optics, 13 empty bands): 7 s on 4 vCPUs (AMD EPYC).", "Together these used 5.9 vCPU-minutes."]}}